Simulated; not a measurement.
{"formula": "Sr3SiO5", "space_group": "I4/mcm", "property": "surface energy and band edges", "of": {"face": "(1 0 0)", "termination": "Sr, with 2 O at 1.27 Å beneath it as cut"}, "method": {"name": "r²SCAN on a slab, with HSE06 for the band edges that are marked so", "program": "dft", "known_error": "In our tests on ten faces, ionisation energies were on average 0.4 eV off in HSE06 and 0.8 in r²SCAN, and up to 1.1 and 1.7 too low (MgO), and seven faces' affinities 0.3 and 0.4 eV off on average, and up to 0.9 and 1.2; the surface energy is untested."}, "notes": ["The cut isn't flat, but goes round some atoms.", "The cut breaks 37.7 Sr–O (2.52 to 2.86 Å) bonds per nm², for the two new faces together.", "The slab is bare and stoichiometric. A learned potential (PET-OMat) chose its cut and starting positions, from which r²SCAN relaxed it, with its middle held. A reconstruction may have been missed.", "The remaining notes are on the crystal's structure and ground state.", "The gap in r²SCAN is typically 20 to 30% too narrow, by our tests."], "caution": "Some of these results are doubtful; see the notes after them.", "values": {"surface_energy_J_per_m2": 1.11, "ionisation_energy_eV": 1.75, "electron_affinity_eV": -2.9, "ionisation_energy_hse06_eV": 2.39, "electron_affinity_hse06_eV": -3.17, "tensile_surface_stress_averaged_over_directions_N_per_m": 0.3, "outer_atoms_move_out_from_slab_middle_A": {"Sr": -0.34}}, "structure": {"cell": {"a": 6.868, "c": 10.816}, "sites": [["Sr", "4a", 0, 0, 0.25], ["Sr", "8h", 0.1817, 0.6817, 0], ["Si", "4b", 0, 0.5, 0.25], ["O", "4c", 0, 0, 0], ["O", "16l", 0.1331, 0.6331, 0.3421]], "relaxed_in": "r²SCAN", "starting_structure": "a calculated one from the Materials Project", "slab": {"atoms": 90, "thickness_A": 17.2, "surface_cell": {"a": 6.87, "b": 10.82, "gamma": 90.0}}}, "ground_state": {"method": "r²SCAN", "program": "dft", "energy_above_hull_meV_per_atom": 11, "magnetic_order": "none"}, "notes_on_the_results": {"notes": ["The ionisation energy lies outside the usual range, so it may be wrong.", "Relaxed in a learned potential, the crystal itself gains a little by distorting, which may have lowered this surface energy by up to 0.06 J/m².", "The slab's lowest empty level lies 3.4 eV below the crystal's conduction band. It isn't counted as a state of the face, since it is bound by under 0.7 eV, if at all, and so probably spreads into the vacuum.", "The surface stress isn't converged with thickness: a thinner slab gives 0.5 N/m.", "Another cut of this face gives 1.08 J/m².", "The remaining notes are on the crystal's structure and ground state.", "Another structure of this formula, a measured one (COD 4001112) in space group P4/ncc, lies 5 meV per atom below the crystal."]}, "run_times": {"this_property": ["The learned potential PET-OMat, first guess at the structure, which DFT may not use (18 atoms): 14 s on 4 vCPUs (Intel Xeon).", "The learned potential PET-OMat, screening and relaxations of candidate slabs, 3 runs (at most 128 atoms): from 3.7 min (1 face) to 14 min (12 faces) on 16 vCPUs (AMD EPYC), summing to 24 min.", "r²SCAN relaxation in a fixed cell, 2 runs (54 atoms, 6 k-points, cell with vacuum, 6 steps): 49 s to 2.3 min each on 4 vCPUs (Intel Xeon 6975P-C).", "r²SCAN relaxation in a fixed cell, 6 runs (6 k-points, cell with vacuum): from 22 s (54 atoms, 6 steps) to 2.4 min (108 atoms, 7 steps) on 16 vCPUs, summing to 6.4 min.", "r²SCAN single point, 8 runs: from 18 s (18 atoms, 63 k-points) to 82 s (54 atoms, 6 k-points, cell with vacuum) on 4 vCPUs, summing to 6.8 min.", "r²SCAN single point, 6 runs (cell with vacuum): from 19 s (54 atoms, 4 k-points) to 1.7 min (108 atoms, 6 k-points) on 16 vCPUs (Intel Xeon), summing to 4.2 min.", "r²SCAN single point (72 atoms, 6 k-points, cell with vacuum): 3 s on one H100 GPU.", "r²SCAN single point with band energies, 4 runs (cell with vacuum): from 62 s (90 atoms, 9 k-points, bands at 17 k-points) to 2.3 min (108 atoms, 6 k-points, bands at 17 k-points) on 16 vCPUs, summing to 6.2 min.", "r²SCAN single point with band energies (18 atoms, 3×3×3 k-mesh, bands at 1 k-point): 7 s on 4 vCPUs (Intel Xeon).", "HSE06 single point with band energies (18 atoms, 3×3×3 k-mesh, bands at 2 k-points): 12 s on 16 vCPUs (AMD EPYC).", "HSE06 single point, 4 runs (cell with vacuum): from 70 s to 1.9 min (both of those: 54 atoms, 4 k-points) on 16 vCPUs (Intel Xeon), summing to 6.3 min.", "Together these used 13 vCPU-hours and 3 s of an H100.", "These runs were for 4 cuts of its faces together."]}}